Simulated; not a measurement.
{"formula": "NdV2O6(IO3)", "space_group": "Pbcm", "property": "refractive index and optical absorption", "method": {"name": "r²SCAN by independent particles, moved to HSE06's gap, without excitons, local fields, phonons or spin–orbit coupling", "program": "our DFT code", "known_error": "We have no test with 4f electrons held in the core, and in our tests on 54 other crystals with direct gaps over 1.2 eV, it missed the refractive index measured below the gap by 3% on average."}, "notes": ["If p, d or f levels of I form a band edge, spin–orbit coupling mixes them, which can brighten a weak or forbidden transition, though not one that parity forbids. The 4f electrons of Nd are held in the core, so every transition from or to them is missing, and the real crystal can absorb light below these onsets.", "The onsets share the error of HSE06's gap. In our tests on 25 oxides of early transition metals to which it gave 2 to 4 eV, HSE06 missed the measured gap, mostly an edge of absorption, by 0.4 eV on average, and was usually too wide.", "Coordinates of k are in the reciprocal axes of the conventional cell.", "The remaining notes are on the crystal's structure and ground state.", "Nd is calculated as trivalent, with its 4f electrons held in the core, so their moment and levels are left out. Its PAW file is pslibrary's, regenerated with an added f projector that was set by agreement with VASP.", "The gap in r²SCAN is usually too narrow, but the 4f levels that are left out, above all Pr's and Tb's, can really lie inside a wide gap, and make the real one narrower still.", "The ground state's values with spin–orbit coupling are our DFT code's without it, plus the changes that VASP finds in r²SCAN, since our DFT code can't add it with our PAW files that hold 4f electrons in the core."], "structure": {"cell": {"a": 7.03, "b": 14.463, "c": 7.221}, "sites": [["Nd", "4d", 0.1486, 0.0476, 0.25], ["V", "4c", 0.4645, 0.25, 0], ["V", "4d", 0.1804, 0.7715, 0.25], ["I", "4d", 0.2971, 0.4445, 0.25], ["O", "4c", 0.7397, 0.25, 0], ["O", "4d", 0.0108, 0.6942, 0.25], ["O", "4d", 0.083, 0.8751, 0.25], ["O", "4d", 0.4682, 0.779, 0.25], ["O", "4d", 0.4749, 0.9993, 0.25], ["O", "8e", 0.1741, 0.5109, 0.0704], ["O", "8e", 0.3309, 0.1584, 0.0446]], "relaxed_in": "r²SCAN", "starting_structure": "a measured one from the Crystallography Open Database"}, "values": {"refractive_index_at_long_wavelengths": 2.09, "electronic_permittivity": 4.36, "refractive_index_at_589_nm": 2.16, "refractive_index_at_589_nm_by_polarisation": {"along a": 2.16, "along b": 2.19, "along c": 2.11}, "birefringence_at_long_wavelengths": 0.076, "birefringence_at_589_nm": 0.078, "abbe_number": 22, "onset_of_direct_absorption_at_1_per_μm_eV": 3.99, "onset_above_band_gap_eV": 0.09, "onset_of_direct_absorption_at_10_per_μm_eV": 4.39, "direct_absorption_at_589_nm_per_μm": 0, "efficiency_of_an_ideal_solar_cell_0.5_μm_thick_by_direct_absorption_percent": 0.0}, "ground_state": {"method": "r²SCAN", "program": "our DFT code", "energy_above_hull_meV_per_atom": 0, "magnetic_order_without_4f_moments": "none"}, "notes_on_the_results": {"notes": ["Every transition is moved up by 1.12 eV, which makes the least direct gap 3.94 eV, as in HSE06. The band gap in HSE06 is 3.90 eV, and without phonons nothing is absorbed between the two.", "The transition across r²SCAN's least direct gap, at a point near k = (0, 0, 0.34), is weak: its Kane energy 2|p|²/m is 0.03 eV, as a mean over polarisations (0.06 along a, 0.00 along b and 0.02 along c). That is summed over the 2 transitions within about 0.03 eV of the lowest. The first transition at that point whose mean Kane energy is 1 eV or more lies 1.44 eV higher.", "The polarisations' onsets lie close together: their spread, from where one reaches 1 per μm to where all do, is 0.04 eV.", "Up to 11 eV, the mean ε₂, smoothed by 0.1 eV, has peaks of 6.1 at 7.2 eV and 5.2 at 8.3 eV."]}, "run_times": {"this_property": ["Our DFT code, HSE06 single point with band energies (52 atoms, 18 k-points, bands at 7 k-points): 19 min on 32 vCPUs (Intel Xeon).", "Our DFT code, r²SCAN single point with independent-particle optics (52 atoms, 24 k-points, 432 bands, k·p interpolation between the k-points): 2.4 min on 16 vCPUs (Intel Xeon).", "Our DFT code, r²SCAN single point with independent-particle optics (52 atoms, 24 k-points, 1 k-point for the optics, 141 empty bands): 1.7 min on 16 vCPUs (Intel Xeon).", "Together these used 11 vCPU-hours."]}}